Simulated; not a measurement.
{"formula": "GaBr3", "space_group": "P2_1/c", "property": "the cohesive energy", "method": {"name": "diffusion Monte Carlo on cohesion, starting from the crystal as relaxed in r²SCAN+rVV10", "program": "QMCPACK 4.4.0; Quantum ESPRESSO 7.5", "as_run": ["QMCPACK calculated the energy by diffusion Monte Carlo, with the nodes of LDA's orbitals, for the structure that r²SCAN+rVV10 relaxed, and moved no atom."], "by_quantity": ["cohesive energy: diffusion Monte Carlo"], "in_general": "Fixed-node diffusion Monte Carlo on LDA's orbitals with ccECP pseudopotentials, extrapolated from two supercells and two time steps, without vibrations or spin–orbit coupling. In our tests this set-up missed twelve simple crystals' measurements without zero-point energy (Goldzak et al., 2022) by 0.05 eV per atom on average and 0.12 at most. r²SCAN's average was 0.06. This set-up missed some compounds of Ti or later groups' metals by up to 0.8. Quantum ESPRESSO gives the crystal's orbitals and size corrections, and QMCPACK its energy. The free atoms are QMCPACK's on PySCF's orbitals, or PySCF's alone for H, Li, Be, Na and Mg. Our own scripts extrapolate the energies.", "caveats": ["In our tests, compounds of Ga, Ge, In, Sn, Pb and Bi, whose pseudopotentials have the outer d shell in the core, were bound from 0.5 eV too strongly to 1.2 too weakly for each such atom, so the cohesive energy of GaBr₃ may be off by up to 0.30 eV per atom, beyond its error.", "Spin–orbit coupling, which is left out, lowers the free atoms by about 0.13 eV per atom, by measured or calculated levels, so the cohesive energy of GaBr₃ is too high by up to about that much, here and in a functional alike.", "The error is that of the walks' statistics and of the extrapolation from two supercells to an endless crystal, with an allowance for the fixed nodes and the pseudopotentials. That allowance, 0.06 eV per atom, mostly cancels between two forms of one formula. But a run scatters by about 0.02, or about its statistical error where that is larger, and such scatter doesn't cancel."]}, "notes": ["QMCPACK calculated the energy by diffusion Monte Carlo, with the nodes of LDA's orbitals, for the structure that r²SCAN+rVV10 relaxed, and moved no atom.", "The error is that of the walks' statistics and of the extrapolation from two supercells to an endless crystal, with an allowance for the fixed nodes and the pseudopotentials. That allowance, 0.06 eV per atom, mostly cancels between two forms of one formula. But a run scatters by about 0.02, or about its statistical error where that is larger, and such scatter doesn't cancel. The statistical error is a chosen aim, which longer walks would lower."], "values": {"cohesive_energy_by_diffusion_Monte_Carlo_in_eV_per_atom": 2.84, "correction_by_diffusion_Monte_Carlo_to_the_cohesive_energy_in_eV_per_atom": null}, "structure": {"cell": {"a": 8.793, "b": 5.536, "c": 10.9, "beta": 107.8}, "sites": [["Ga", "4e", 0.2019, 0.0016, 0.0498], ["Br", "4e", 0.0008, 0.7271, 0.3831], ["Br", "4e", 0.3307, 0.2447, 0.4516], ["Br", "4e", 0.3318, 0.7506, 0.712]], "relaxed_in": "r²SCAN+rVV10", "starting_structure": "a measured one from the Crystallography Open Database"}, "notes_on_the_results": {"notes": ["Cohesive energy by diffusion Monte Carlo: 2.84 ± 0.08 eV per atom, from free atoms with the same pseudopotentials, without zero-point motion.", "r²SCAN+rVV10 itself gives 2.78 eV per atom. The difference, 0.06, doesn't count as a correction, since this set-up may have a larger error for such a compound.", "The walks were in supercells of 16 and 48 atoms at a time step of 0.025 Ha⁻¹, and in the smaller at 0.05 too. Their cohesive energies were first corrected in LDA, by +0.010 and +0.000 eV per atom for their k-points, and by −0.306 and −0.102 for their size, after Kwee, Zhang and Krakauer (2008). The extrapolation to an endless crystal then changes the larger's by +0.038, and that to no time step by +0.006. The walks' statistics alone give an error of 0.018. In our tests, compounds of Ga, Ge, In, Sn, Pb and Bi, whose pseudopotentials have the outer d shell in the core, were bound from 0.5 eV too strongly to 1.2 too weakly for each such atom, so the cohesive energy of GaBr₃ may be off by up to 0.30 eV per atom, beyond its error. Spin–orbit coupling, which is left out, lowers the free atoms by about 0.13 eV per atom, by measured or calculated levels, so the cohesive energy of GaBr₃ is too high by up to about that much, here and in a functional alike."], "on_the_method": {"uncertainty_of_the_calculation": {"cohesive energy": "0.08 eV per atom"}}}, "run_times": {"this_calculation": ["Quantum ESPRESSO, LDA ground states without and with the KZK finite-size correction (16 atoms, 32 k-points, 140 Ry cutoff): 4.3 min on 16 vCPUs (AMD EPYC)."]}}